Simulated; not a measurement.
{"material": "Sn(100) on MoSi₂(101) (molybdenum disilicide structure)", "family": "metal films on silicides and a germanide", "design": {"metal": "Sn(100)", "substrate": "MoSi2(101)"}, "interface": "Sn(100) on MoSi₂(101) (molybdenum disilicide structure)", "metal_structure": "β-tin", "model": "A clean film on a clean face, at 0 K. It is strained to a common cell with at least six of its atoms to a layer, and never to a smaller one or a multiple of that, even where the two lattices match, so it usually meets the face at many different sites. The work of adhesion is the work to part them, or twice the metal's surface energy if that is less. The contact angle follows from it by the Young–Dupré equation.", "method": "r²SCAN+rVV10 with PAW at 450 eV, in the DFT code. The learned potential PET-MAD searched for the face's reconstruction and the film's placing, and DFT relaxed the lowest that it found, with the ceramic's lower half held and the film's outer layers rigid. There is no dipole correction. Each material's crystal and surface energy, and an insulator's band edges, were calculated once beforehand, and aren't among this design's timed runs.", "check_against_measurements": {"summary": "No measurement of wetting was found for these crystals, so the values are unchecked. On insulating oxides and halides, the same method's changes were 0.73 J/m² off, against 0.84 for predicting none.", "properties": {}}, "caution": "Some of these results are doubtful; see the notes after them.", "work_of_adhesion_J_per_m2": 1.19, "work_to_part_J_per_m2": 1.76, "work_to_part_before_sides_relax_J_per_m2": 2.19, "work_to_part_by_PET_MAD_J_per_m2": 1.37, "given_back_as_sides_relax_J_per_m2": {"film": 0.4, "ceramic": 0.02}, "contact_angle_degrees": 0, "metal_surface_energy_J_per_m2": 0.59, "ceramic_surface_energy_mean_of_both_faces_J_per_m2": 2.61, "first_layer_above_highest_ceramic_atom_angstrom": 2.25, "first_layer_to_nearest_ceramic_atom": {"Sn–Si": {"least_angstrom": 2.66, "mean_angstrom": 2.83, "film_atoms": 12, "film_atoms_near_the_least": 11, "near_means_within_angstrom": 0.35}, "Sn–Mo": {"least_angstrom": 2.87, "mean_angstrom": 3.39, "film_atoms": 12, "film_atoms_near_the_least": 6, "near_means_within_angstrom": 0.35}}, "in_the_top_angstrom_of_a_cell_of_the_bare_face": "1 Si and 1 Mo", "area_angstrom2": 107.9, "film_principal_strains": [0.0123, -0.0401], "angle_as_laid_between_film_shortest_in_plane_bond_and_face_shortest_repeat_degrees": 32.7, "k_mesh": [4, 2, 1], "crystals": ["MoSi₂ is indexed in I4/mmm, with a = 3.197 Å, c = 7.811 Å, as DFT relaxed it. It started from the Crystallography Open Database's entry 1010282, which PET-MAD relaxed first."], "structure_relaxed_by_PET_MAD": {"cell_angstrom": [[-5.645, -2.989, 0.0], [7.876, -14.947, 0.0], [0.0, 0.0, 30.047]], "elements": ["Si", "Si", "Si", "Si", "Si", "Si", "Si", "Si", "Mo", "Mo", "Mo", "Mo", "Mo", "Mo", "Mo", "Mo", "Si", "Si", "Si", "Si", "Si", "Si", "Si", "Si", "Si", "Si", "Si", "Si", "Si", "Si", "Si", "Si", "Mo", "Mo", "Mo", "Mo", "Mo", "Mo", "Mo", "Mo", "Si", "Si", "Si", "Si", "Si", "Si", "Si", "Si", "Si", "Si", "Si", "Si", "Si", "Si", "Si", "Si", "Mo", "Mo", "Mo", "Mo", "Mo", "Mo", "Mo", "Mo", "Si", "Si", "Si", "Si", "Si", "Si", "Si", "Si", "Sn", "Sn", "Sn", "Sn", "Sn", "Sn", "Sn", "Sn", "Sn", "Sn", "Sn", "Sn", "Sn", "Sn", "Sn", "Sn", "Sn", "Sn", "Sn", "Sn", "Sn", "Sn", "Sn", "Sn", "Sn", "Sn", "Sn", "Sn", "Sn", "Sn", "Sn", "Sn", "Sn", "Sn", "Sn", "Sn", "Sn", "Sn", "Sn", "Sn", "Sn", "Sn", "Sn", "Sn", "Sn", "Sn", "Sn", "Sn"], "positions_angstrom": [[0.072, -13.7, 5.5], [1.204, -10.71, 5.5], [2.337, -7.721, 5.5], [-2.176, -7.721, 5.5], [-1.044, -4.731, 5.5], [0.088, -1.742, 5.5], [3.452, -16.689, 5.5], [4.585, -13.7, 5.5], [2.29, -12.832, 6.389], [3.422, -9.842, 6.389], [-1.09, -9.842, 6.389], [0.042, -6.853, 6.389], [1.174, -3.863, 6.389], [-3.338, -3.863, 6.389], [5.67, -15.821, 6.389], [1.158, -15.821, 6.389], [3.37, -14.95, 7.295], [4.502, -11.96, 7.295], [-0.011, -11.96, 7.295], [1.122, -8.97, 7.295], [2.254, -5.981, 7.295], [-2.259, -5.981, 7.295], [-1.127, -2.992, 7.295], [-5.639, -2.992, 7.295], [1.121, -14.098, 8.276], [2.253, -11.108, 8.276], [3.386, -8.119, 8.276], [-1.127, -8.119, 8.276], [0.005, -5.129, 8.276], [-4.507, -5.129, 8.276], [-3.375, -2.14, 8.276], [5.634, -14.098, 8.276], [3.38, -13.244, 9.281], [4.513, -10.255, 9.281], [0.0, -10.255, 9.281], [1.132, -7.266, 9.281], [-3.38, -7.266, 9.281], [-2.248, -4.276, 9.281], [-1.116, -1.287, 9.281], [2.248, -16.234, 9.281], [1.111, -12.386, 10.269], [2.246, -9.396, 10.268], [-2.266, -9.385, 10.29], [-1.14, -6.413, 10.293], [-0.005, -3.412, 10.279], [-4.516, -3.421, 10.272], [4.494, -15.366, 10.29], [5.618, -12.395, 10.289], [2.264, -14.508, 11.244], [3.384, -11.546, 11.258], [-1.132, -11.555, 11.238], [0.016, -8.555, 11.257], [1.154, -5.534, 11.249], [-3.37, -5.564, 11.266], [-2.246, -2.586, 11.248], [6.774, -14.531, 11.258], [5.623, -10.686, 12.181], [1.118, -10.686, 12.172], [2.262, -7.678, 12.196], [-2.249, -7.692, 12.218], [-1.13, -4.706, 12.202], [0.0, -1.714, 12.195], [3.371, -16.65, 12.187], [4.507, -13.672, 12.216], [2.161, -12.77, 13.111], [3.298, -9.817, 13.106], [-1.183, -9.837, 13.079], [-0.047, -6.81, 13.051], [1.053, -3.786, 13.12], [-3.453, -3.836, 13.12], [5.565, -15.8, 13.079], [6.701, -12.782, 13.053], [4.227, -22.058, 15.608], [3.007, -15.93, 14.954], [8.404, -25.788, 14.984], [0.742, -22.722, 15.055], [0.137, -17.054, 15.464], [5.07, -27.345, 16.233], [6.951, -23.099, 15.421], [3.858, -18.432, 16.054], [3.021, -13.074, 15.648], [4.13, -24.941, 14.979], [1.496, -19.829, 15.049], [-0.436, -13.712, 15.03], [4.46, -24.604, 18.722], [1.954, -19.529, 18.63], [-0.639, -14.529, 18.718], [7.27, -23.041, 18.558], [4.896, -17.96, 18.728], [2.216, -13.093, 18.578], [4.158, -21.592, 18.608], [1.688, -16.473, 18.584], [6.82, -26.492, 18.641], [1.382, -23.029, 18.6], [-1.086, -17.979, 18.675], [3.812, -28.112, 18.768], [4.778, -21.233, 21.613], [2.153, -16.251, 21.613], [7.404, -26.216, 21.613], [1.956, -22.728, 21.613], [-0.67, -17.746, 21.613], [4.581, -27.71, 21.613], [6.797, -23.351, 21.613], [4.171, -18.368, 21.613], [1.546, -13.386, 21.613], [3.974, -24.846, 21.613], [1.349, -19.863, 21.613], [-1.277, -14.881, 21.613], [4.68, -24.472, 24.547], [2.054, -19.489, 24.547], [-0.571, -14.507, 24.547], [7.502, -22.977, 24.547], [4.877, -17.995, 24.547], [2.251, -13.012, 24.547], [4.073, -21.607, 24.547], [1.447, -16.625, 24.547], [6.698, -26.59, 24.547], [1.25, -23.102, 24.547], [-1.375, -18.119, 24.547], [3.876, -28.084, 24.547]]}, "structure_relaxed_by_DFT": {"cell_angstrom": [[-5.645, -2.989, 0.0], [7.876, -14.947, 0.0], [0.0, 0.0, 30.047]], "elements": ["Si", "Si", "Si", "Si", "Si", "Si", "Si", "Si", "Mo", "Mo", "Mo", "Mo", "Mo", "Mo", "Mo", "Mo", "Si", "Si", "Si", "Si", "Si", "Si", "Si", "Si", "Si", "Si", "Si", "Si", "Si", "Si", "Si", "Si", "Mo", "Mo", "Mo", "Mo", "Mo", "Mo", "Mo", "Mo", "Si", "Si", "Si", "Si", "Si", "Si", "Si", "Si", "Si", "Si", "Si", "Si", "Si", "Si", "Si", "Si", "Mo", "Mo", "Mo", "Mo", "Mo", "Mo", "Mo", "Mo", "Si", "Si", "Si", "Si", "Si", "Si", "Si", "Si", "Sn", "Sn", "Sn", "Sn", "Sn", "Sn", "Sn", "Sn", "Sn", "Sn", "Sn", "Sn", "Sn", "Sn", "Sn", "Sn", "Sn", "Sn", "Sn", "Sn", "Sn", "Sn", "Sn", "Sn", "Sn", "Sn", "Sn", "Sn", "Sn", "Sn", "Sn", "Sn", "Sn", "Sn", "Sn", "Sn", "Sn", "Sn", "Sn", "Sn", "Sn", "Sn", "Sn", "Sn", "Sn", "Sn", "Sn", "Sn"], "positions_angstrom": [[0.072, -13.7, 5.5], [1.204, -10.71, 5.5], [2.337, -7.721, 5.5], [-2.176, -7.721, 5.5], [-1.044, -4.731, 5.5], [0.088, -1.742, 5.5], [3.452, -16.689, 5.5], [4.585, -13.7, 5.5], [2.29, -12.832, 6.389], [3.422, -9.842, 6.389], [-1.09, -9.842, 6.389], [0.042, -6.853, 6.389], [1.174, -3.863, 6.389], [-3.338, -3.863, 6.389], [5.67, -15.821, 6.389], [1.158, -15.821, 6.389], [3.37, -14.95, 7.295], [4.502, -11.96, 7.295], [-0.011, -11.96, 7.295], [1.122, -8.97, 7.295], [2.254, -5.981, 7.295], [-2.259, -5.981, 7.295], [-1.127, -2.992, 7.295], [-5.639, -2.992, 7.295], [1.121, -14.098, 8.276], [2.253, -11.108, 8.276], [3.386, -8.119, 8.276], [-1.127, -8.119, 8.276], [0.005, -5.129, 8.276], [-4.507, -5.129, 8.276], [-3.375, -2.14, 8.276], [5.634, -14.098, 8.276], [3.38, -13.244, 9.281], [4.513, -10.255, 9.281], [0.0, -10.255, 9.281], [1.132, -7.266, 9.281], [-3.38, -7.266, 9.281], [-2.248, -4.276, 9.281], [-1.116, -1.287, 9.281], [2.248, -16.234, 9.281], [1.112, -12.388, 10.274], [2.247, -9.397, 10.273], [-2.26, -9.392, 10.281], [-1.131, -6.411, 10.283], [-0.0, -3.414, 10.282], [-4.514, -3.421, 10.28], [4.496, -15.376, 10.283], [5.622, -12.392, 10.282], [2.242, -14.517, 11.249], [3.368, -11.534, 11.259], [-1.143, -11.549, 11.244], [0.007, -8.552, 11.254], [1.14, -5.536, 11.25], [-3.383, -5.552, 11.262], [-2.254, -2.579, 11.256], [6.762, -14.53, 11.256], [5.588, -10.68, 12.187], [1.087, -10.68, 12.17], [2.239, -7.659, 12.192], [-2.276, -7.68, 12.182], [-1.151, -4.7, 12.194], [-0.03, -1.703, 12.193], [3.344, -16.64, 12.191], [4.47, -13.668, 12.184], [2.143, -12.763, 13.078], [3.269, -9.791, 13.104], [-1.218, -9.807, 13.07], [-0.09, -6.808, 13.041], [1.046, -3.776, 13.086], [-3.468, -3.815, 13.114], [5.53, -15.777, 13.069], [6.64, -12.788, 13.048], [4.265, -22.062, 15.536], [2.826, -15.951, 14.992], [8.34, -25.793, 14.977], [0.808, -22.685, 15.055], [0.089, -17.134, 15.57], [5.009, -27.352, 16.162], [6.947, -23.139, 15.456], [3.915, -18.411, 15.934], [3.003, -13.119, 15.569], [4.04, -24.938, 14.981], [1.452, -19.773, 15.086], [-0.474, -13.682, 15.073], [4.498, -24.54, 18.65], [1.993, -19.485, 18.542], [-0.421, -14.378, 18.663], [7.332, -22.953, 18.48], [4.89, -17.968, 18.66], [2.465, -12.937, 18.54], [4.092, -21.608, 18.508], [1.619, -16.482, 18.429], [6.761, -26.464, 18.547], [1.346, -23.008, 18.474], [-1.11, -18.031, 18.584], [3.745, -28.097, 18.694], [4.752, -21.233, 21.534], [2.126, -16.25, 21.534], [7.377, -26.215, 21.534], [1.93, -22.728, 21.534], [-0.696, -17.745, 21.534], [4.555, -27.71, 21.534], [6.77, -23.35, 21.534], [4.145, -18.368, 21.534], [1.519, -13.385, 21.534], [3.948, -24.845, 21.534], [1.322, -19.863, 21.534], [-1.303, -14.88, 21.534], [4.654, -24.471, 24.467], [2.028, -19.489, 24.467], [-0.598, -14.506, 24.467], [7.476, -22.977, 24.467], [4.85, -17.994, 24.467], [2.225, -13.012, 24.467], [4.046, -21.606, 24.467], [1.421, -16.624, 24.467], [6.672, -26.589, 24.467], [1.224, -23.101, 24.467], [-1.402, -18.119, 24.467], [3.85, -28.084, 24.467]]}, "work_of_adhesion_is_capped": "The calculated work to part is larger than the metal's own work of cohesion, so the work of adhesion is the latter. The work to part is the interface's, and a margin of under about 0.1 J/m² doesn't settle which would break first.", "notes_on_the_results": {"warnings": ["The first layer's atoms have moved sideways against one another by 0.8 Å in rms, so that layer has turned or rearranged under the rest of the film, and the results are for that structure. In PET-MAD this placing takes 1.37 J/m² to part, against a median of 1.34 for all 16."]}, "run_times": ["search of a film's placings with PET-MAD (120 atoms): 130 s on 16 vCPUs (AMD EPYC).", "r²SCAN+rVV10 relaxation of a slab, 5 runs (48 to 120 atoms): 37 to 1,156 s each on 16 vCPUs (AMD EPYC, Intel Xeon)."]}